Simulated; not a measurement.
{"fragment": "CH2NH", "formula": "CH3N", "face": "IrSi(011)", "about": "Part of a network of reactions for the thermal atomic layer deposition of IrSi on itself. The slab was cut from the crystal at rev-vdW-DF2's lattice (a = 5.556, b = 3.295, c = 6.265 Å), and is 7.4 Å thick, with its lowest 50% of atoms held and Si outermost. In rev-vdW-DF2 it had the lowest surface energy, by only 1 to 3%, of 38 endings of 9 low-index faces that aren't polar, each in its smallest cell, at chemical potentials midway between those of the film's equilibria with its two neighbouring solids. In rev-vdW-DF2's tests of this slab with Cl, CO and an adatom, a finer k-mesh than the energies' moved an energy of adsorption by up to 0.03 eV (1.6%), and more held layers by 0.07 eV (4.1%), where the percentages are of those energies' mean size.", "method": "Plane-wave PAW DFT. rev-vdW-DF2 made the structures and vibrations, from starts that learned potentials proposed, and r²SCAN+rVV10, optB88-vdW and RPBE are single points on those structures. optB88-vdW is close kin to rev-vdW-DF2, so their agreement shows little, and RPBE has no dispersion, so it binds large fragments too weakly. A star marks what is adsorbed. Each fragment is alone in its cell on a clean face, where a film that grows is crowded and rough. Energies are electronic, with no zero-point energy unless they say so. The slab is Ir48Si48, with its lowest 48 atoms held, in a cell of 1.57 nm² by 22.5 Å, with a dipole correction. Its k-mesh is 2×2 shifted for structures and 2×2 shifted for energies, which are extrapolated from a Gaussian smearing of 0.2 eV. Each energy had a search for lower electronic states. rev-vdW-DF2's also tested for a magnet, and the other methods have spin only where it found one. Free molecules and solids were relaxed in rev-vdW-DF2 too, in cells and meshes of their own, and each method has one cutoff for them and the slab. Atoms count as bonded within 1.22 times the sum of their covalent radii plus 0.1 Å, and hollows of different stacking aren't told apart. Wavenumbers are with the slab held still, so by the reduced mass the stretch of a bond to one of its atoms is too low, by up to about half where that atom is much the lighter.", "search": "The learned potential PET-MAD relaxed 40 starts, which were made by docking it at random sites. It then tried 16 changes to the lowest. Another learned potential relaxed 96 more starts. DFT relaxed 5 of the proposed structures.", "known_errors": ["Against 9 binding energies of H, O and small molecules on Ru, Rh and Ir, derived from measurements, the mean absolute error was 0.33 eV (29% of the mean size) in rev-vdW-DF2, 0.49 (43%) in r²SCAN+rVV10, 0.33 (29%) in optB88-vdW and 0.29 (25%) in RPBE. In rev-vdW-DF2, all of them were too strong. RPBE's error is mostly that of NH₃ and two alkanes, which it binds too weakly or not at all. In rev-vdW-DF2, 7 differences between them of over 0.2 eV (0.61 on average) were 25% off, and 100% had the right sign. So rev-vdW-DF2 missed our pass mark (0.2 eV and 25%, with differences under 50% off and 85% right in sign). Trends between faces are barely tested. No measured case had a halogen, a precursor or a large ligand, or was on Mo or a compound.", "A random 75 early fragments were searched again, about three times as hard and from another seed. In rev-vdW-DF2 that found a state over 0.1 eV lower (3% of a mean formation energy) in 6 of them, by at most 0.8 eV. The larger ones among them had had about 50 to 65 starts on PET-MAD, where later ones have 112."], "adsorption_energy_eV": {"reaction": "CH2NH(g) → CH2NH*", "rev-vdW-DF2": -1.7, "r²SCAN+rVV10": -1.98, "optB88-vdW": -1.63, "RPBE": -0.96, "range": "1.02 eV, 65% of their mean size (0.35 eV without RPBE)", "signs": "agree"}, "formation_energy_eV": {"reaction": "CH4(g) + NH3(g) → CH2NH* + 2 H2(g)", "rev-vdW-DF2": 0.71, "r²SCAN+rVV10": 0.71, "optB88-vdW": 0.71, "RPBE": 1.49, "range": "0.78 eV, 86% of their mean size (0.00 eV without RPBE)", "signs": "agree"}, "desorption": {"about": "Whole, by detailed balance with an ideal gas, assuming that every collision sticks with no barrier, on 15 sites a nm². It may react sooner. The adsorbate's atoms vibrate harmonically on a rigid slab, with imaginary modes and those under 50 cm⁻¹ raised to that, which understates the entropy of what is loosely bound.", "°C": [200, 300, 400], "rev-vdW-DF2_zero_point_change_on_adsorbing_eV": 0.1, "free_energy_of_adsorption_at_10_Pa_eV": {"rev-vdW-DF2": [-0.31, -0.03, 0.24], "r²SCAN+rVV10": [-0.59, -0.31, -0.04], "optB88-vdW": [-0.25, 0.03, 0.3], "RPBE": [0.42, 0.7, 0.97]}, "log10_rate_constant_per_s": {"rev-vdW-DF2": [0.9, 3.8, 5.9], "r²SCAN+rVV10": [-2.1, 1.4, 3.8], "optB88-vdW": [1.5, 4.4, 6.4], "RPBE": [8.7, 10.3, 11.4], "range": [10.8, 8.9, 7.6], "range_without_RPBE": [3.6, 3.0, 2.6]}}, "in_rev-vdW-DF2": {"bonded": "C to 1 Si; N to 1 Ir and 1 Si", "bonds_to_the_slab_Å": {"C1–Si(s)": [1.96], "N4–Si(s)": [1.84], "N4–Ir(s)": [2.23]}, "own_bonds_Å": {"C1–H2": 1.1, "C1–H3": 1.1, "C1–N4": 1.51, "N4–H5": 1.03}, "bader_charge_e": -1.12, "bader_charges_e": {"C1": -0.29, "H2": 0.03, "H3": 0.03, "N4": -1.27, "H5": 0.38}, "work_function_eV": {"clean": 4.95, "with_it": 4.61}, "d_band_centre_of_the_bonded_atoms_when_clean_eV": -2.08, "largest_move_of_a_slab_atom_Å": 0.22, "wavenumbers_cm-1": "159 291 331 495 579 701 766 905 1105 1143 1263 1400 2941 3000 3359", "poses_and_their_eV_above_it_on_the_structures_mesh": [["C to 1 Si; N to 1 Ir and 1 Si", 0.0], ["C to 1 Ir; N to 1 Si", 0.02], ["C to 1 Si; N to 1 Ir and 1 Si", 0.05], ["C to 1 Ir; N to 1 Si", 0.08], ["C to 1 Ir; N to 1 Si", 0.29]], "structure_Å": "C1 0.00 0.00 1.79; H2 0.45 -0.72 2.49; H3 -0.27 0.92 2.34; N4 -1.26 -0.54 1.16; H5 -2.11 -0.23 1.64; Si(s) 1.03 0.42 0.18; Ir(s) -1.19 0.15 -0.96; Si(s) -1.34 -2.06 0.13"}, "run_times": ["a search for a fragment's poses with the learned potential PET-MAD (101 atoms): 178 s on 16 vCPUs (Intel Xeon).", "relaxations with a learned potential, and not DFT (101 atoms): 14 s on one shared H100.", "rev-vdW-DF2 relaxation of a slab, 6 runs (96 to 101 atoms): 55 to 118 s each on 16 vCPUs (AMD EPYC).", "rev-vdW-DF2 single point on a slab, with a search for lower electronic states, 4 runs (96 to 101 atoms): 24 to 271 s each on 16 vCPUs (AMD EPYC).", "r²SCAN+rVV10 single point on a slab, with a search for lower electronic states, 2 runs (96 to 101 atoms): 126 to 243 s each on 16 vCPUs (AMD EPYC, Intel Xeon).", "optB88-vdW single point on a slab, with a search for lower electronic states, 2 runs (96 to 101 atoms): 24 to 47 s each on 16 vCPUs (AMD EPYC).", "RPBE single point on a slab, with a search for lower electronic states, 2 runs (96 to 101 atoms): 22 to 141 s each on 16 vCPUs (AMD EPYC, Intel Xeon).", "rev-vdW-DF2 force constants of an adsorbate by finite differences in the DFT code (101 atoms): 2,067 s on 16 vCPUs (Intel Xeon)."]}